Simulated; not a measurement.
{"formula": "C14H20MnN2O14", "space_group": "P-1", "property": "orbital make-up of the electronic states", "method": {"name": "r²SCAN+U+rVV10 (U = 1.7 eV on Mn), with Löwdin's projections of the states", "program": "our DFT code", "known_error": "In our tests on eleven compounds of Cr to Ni, VASP's U, which acts on other orbitals than our DFT code's, gave the d states 1 to 9 points more of the valence edge, in one made the lowest empty state another band's, and moved the d states' centre up by up to 0.4 eV and the anion's p down by up to 0.6 in the five where those were compared, while another choice of orbitals often changes a share by 10 to 60% of itself."}, "notes": ["Our DFT code projects the states on free atoms' orbitals, made orthogonal by Löwdin's method, and our own script averages over energy, so counts and shares are approximate.", "A shell's centre is the mean energy of the middle 80% of its filled states, over all its element's atoms, and its marks are the means around their 10% and 90% points. Its count includes its share of the bonds, so a formally empty shell has one too.", "Energies are from the valence-band top, and states are counted down to −12 eV. A shell may have gaps between its marks, so its centre is a mean and needn't be a level. Weight in a distant band can pull a mark far out, and the centre too.", "The U lowers the filled states of the shell that it acts on and raises the empty ones, so these figures depend on its size.", "The shares of the highest filled and the lowest empty state are means over any states that are degenerate with them. Those within 0.3 eV can differ, since a flatter band nearby can outweigh that state.", "The rest of the states lies in shells that aren't named, such as most elements' outer s, or in no orbital, as between the atoms. Most metals' empty p shells aren't projected on, so their neighbours' counts and shares take in part of that weight.", "The remaining notes are on the crystal's structure and ground state.", "In our tests on oxides of divalent Mn or Ni, the gap in r²SCAN with a U was mostly too narrow, by up to 1.8 eV.", "r²SCAN+U+rVV10 can choose the wrong magnetic order, or give one to a crystal that really has none."], "caution": "Some of these results are doubtful; see the notes after them.", "values": {"filled_shells": {"N 2p": {"electrons_per_atom": 1.8, "centre_eV": -8.85, "lower_mark_eV": -9.5, "upper_mark_eV": -7.3}, "H 1s": {"electrons_per_atom": 0.5, "centre_eV": -7.14, "lower_mark_eV": -9.9, "upper_mark_eV": -4.0}, "Mn 3d": {"electrons_per_atom": 5.2, "centre_eV": -1.83, "lower_mark_eV": -4.7, "upper_mark_eV": -0.1}, "C 2p": {"electrons_per_atom": 2.6, "centre_eV": -5.46, "lower_mark_eV": -10.1, "upper_mark_eV": -1.8}, "O 2p": {"electrons_per_atom": 4.8, "centre_eV": -4.51, "lower_mark_eV": -8.7, "upper_mark_eV": -1.9}}, "shares_within_0.3_eV_of_the_valence_band_top_percent": {"Mn 3d": 59, "O 2p": 34, "C 2p": 2, "H 1s": 1, "the rest": 5}, "shares_within_0.3_eV_of_the_conduction_band_bottom_percent": {"O 2p": 43, "C 2p": 29, "N 2p": 25, "the rest": 2}, "shares_of_the_highest_filled_state_percent": {"Mn 3d": 57, "O 2p": 35, "C 2p": 3, "the rest": 5}, "shares_of_the_lowest_empty_state_percent": {"O 2p": 42, "C 2p": 31, "N 2p": 24, "the rest": 2}, "other_spins_edge_below_the_valence_band_top_eV": 1.32, "other_spins_edge_above_the_conduction_band_bottom_eV": 0.0, "top_and_bottom_have_opposite_spins": false}, "structure": {"cell": {"a": 7.229, "b": 7.186, "c": 10.471, "alpha": 90.79, "beta": 92.1, "gamma": 120.85}, "sites": [["N", "2i", 0.2196, 0.6873, 0.3038], ["H", "2i", 0.0824, 0.3105, 0.8261], ["H", "2i", 0.139, 0.8677, 0.8185], ["H", "2i", 0.1361, 0.2087, 0.5323], ["H", "2i", 0.1583, 0.7168, 0.5509], ["H", "2i", 0.2619, 0.4448, 0.9334], ["H", "2i", 0.2764, 0.8335, 0.9298], ["H", "2i", 0.392, 0.2646, 0.7147], ["H", "2i", 0.4168, 0.7788, 0.7304], ["H", "2i", 0.4959, 0.77, 0.047], ["H", "2i", 0.4472, 0.2328, 0.0935], ["Mn", "1a", 0, 0, 0], ["C", "2i", 0.1842, 0.1792, 0.2821], ["C", "2i", 0.2904, 0.2253, 0.5153], ["C", "2i", 0.3115, 0.7311, 0.5335], ["C", "2i", 0.3438, 0.2137, 0.3897], ["C", "2i", 0.3695, 0.7194, 0.4099], ["C", "2i", 0.433, 0.2581, 0.6169], ["C", "2i", 0.4577, 0.7661, 0.6336], ["O", "2i", 0.0275, 0.1986, 0.3077], ["O", "2i", 0.05, 0.6804, 0.3279], ["O", "2i", 0.1665, 0.2968, 0.8962], ["O", "2i", 0.2184, 0.1303, 0.1712], ["O", "2i", 0.2212, 0.9268, 0.9022], ["O", "2i", 0.2658, 0.6695, 0.195], ["O", "2i", 0.43, 0.7111, 0.9626]], "relaxed_in": "r²SCAN+U+rVV10 (U = 1.7 eV on Mn)", "starting_structure": "a measured one from the Crystallography Open Database"}, "ground_state": {"method": "r²SCAN+U+rVV10", "program": "our DFT code", "energy_above_hull_meV_per_atom": 263, "magnetic_order": "ferromagnetic", "kind_of_order_is_decided_in_this_method": false}, "notes_on_the_results": {"notes": ["What a shell has below the lowest energy that is counted, as in the 2s bands of N, O and F, is left out, so its count can be short. That limit may run through a band here, so the marks and centres of C 2p may depend on it.", "The remaining notes are on the crystal's structure and ground state.", "Its volume ends 7% smaller than in the measured structure from which it began. The calculation leaves out thermal and zero-point expansion.", "The magnetic order is undecided, since the lowest states are too close to rank with confidence. The spins lie 7.1 Å or more apart and hardly couple, so they would be paramagnetic at all but the lowest temperatures."]}, "run_times": {"this_property": ["Our DFT code, r²SCAN+U+rVV10 single point with density of states (51 atoms, 48 k-points, 486-point k-mesh for the density of states, spin-polarised): 4.8 min on 16 vCPUs (AMD EPYC)."]}}